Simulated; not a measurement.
{"formula": "Sr2ScAlTe5", "space_group": "Cmc2_1", "property": "orbital make-up of the electronic states", "method": {"name": "r²SCAN+rVV10, with Löwdin's projections of the states", "program": "our DFT code", "known_error": "In our tests on 61 crystals, our DFT code and VASP agreed within 0.05 eV on a centre and 1 point on a share nine times in ten, but another choice of orbitals often changes a share by 10 to 60% of itself, and typically moves a centre by 0.1 eV, or by 0.3 for an early metal's d and 0.7 for a metal's p."}, "notes": ["Our DFT code projects the states on free atoms' orbitals, made orthogonal by Löwdin's method, and our own script averages over energy, so counts and shares are approximate.", "A shell's centre is the mean energy of the middle 80% of its filled states, over all its element's atoms, and its marks are the means around their 10% and 90% points. Its count includes its share of the bonds, so a formally empty shell has one too.", "Energies are from the valence-band top, and states are counted down to −17 eV. A shell may have gaps between its marks, so its centre is a mean and needn't be a level. Weight in a distant band can pull a mark far out, and the centre too.", "The shares of the highest filled and the lowest empty state are means over any states that are degenerate with them. Those within 0.3 eV can differ, since a flatter band nearby can outweigh that state.", "The rest of the states lies in shells that aren't named, such as most elements' outer s, or in no orbital, as between the atoms. Most metals' empty p shells aren't projected on, so their neighbours' counts and shares take in part of that weight.", "The empty d shell of Sr is projected on for the shares, and not for the counts.", "The d shells of Sr and Sc are wide enough to take in part of the neighbours' states, so their weight in the filled states can be too high.", "These states are calculated without spin–orbit coupling, which would split Te 5p.", "The remaining notes are on the crystal's structure and ground state.", "The gap in r²SCAN+rVV10 is typically 20 to 30% too narrow, by our tests.", "With spin–orbit coupling a gap in r²SCAN+rVV10 is usually too narrow, so it needn't be nearer the real one than the gap without."], "values": {"filled_shells": {"Sc 3d": {"electrons_per_atom": 1.6, "centre_eV": -1.97, "lower_mark_eV": null, "upper_mark_eV": -0.9}, "Al 3p": {"electrons_per_atom": 1.9, "centre_eV": null, "lower_mark_eV": null, "upper_mark_eV": -1.7}, "Te 5s": {"electrons_per_atom": 1.8, "centre_eV": -10.49, "lower_mark_eV": -11.3, "upper_mark_eV": -8.3}, "Te 5p": {"electrons_per_atom": 4.9, "centre_eV": -1.98, "lower_mark_eV": -3.8, "upper_mark_eV": -0.7}}, "shares_within_0.3_eV_of_the_valence_band_top_percent": {"Te 5p": 89, "Sr 4d": 4, "Sc 3d": 4, "Al 3p": 1, "Te 5s": 1, "the rest": 2}, "shares_within_0.3_eV_of_the_conduction_band_bottom_percent": {"Sc 3d": 71, "Sr 4d": 12, "Te 5p": 7, "Al 3p": 2, "Te 5s": 1, "the rest": 8}, "shares_of_the_highest_filled_state_percent": {"Te 5p": 91, "Sr 4d": 2, "Sc 3d": 2, "Al 3p": 1, "Te 5s": 1, "the rest": 2}, "shares_of_the_lowest_empty_state_percent": {"Sc 3d": 65, "Sr 4d": 23, "Te 5p": 4, "Te 5s": 1, "Al 3p": 1, "the rest": 7}}, "structure": {"cell": {"a": 4.298, "b": 19.541, "c": 13.684}, "sites": [["Sr", "4a", 0, 0.1199, 0], ["Sr", "4a", 0, 0.127, 0.3622], ["Sc", "4a", 0, 0.2069, 0.6571], ["Al", "4a", 0, 0.4366, 0.2521], ["Te", "4a", 0, 0.0487, 0.6401], ["Te", "4a", 0, 0.2923, 0.0147], ["Te", "4a", 0, 0.308, 0.3111], ["Te", "4a", 0, 0.3523, 0.6787], ["Te", "4a", 0, 0.5008, 0.4148]], "relaxed_in": "r²SCAN+rVV10", "starting_structure": "a calculated one from the Alexandria database"}, "ground_state": {"method": "r²SCAN+rVV10", "program": "our DFT code", "energy_above_hull_meV_per_atom": 16, "magnetic_order": "none"}, "notes_on_the_results": {"notes": ["Part of Al 3p lies far down, among the s bands, which pull its lower mark down to −11.0 eV, and can pull its centre too, which comes out at −5.09 eV, so neither is given as a value.", "Part of Sc 3d lies far down, among the s bands, which pull its lower mark down to −6.5 eV, so that isn't given as a value."]}, "run_times": {"this_property": ["Our DFT code, r²SCAN+rVV10 single point with density of states, 2 runs (18 atoms, 108 k-points, 676-point k-mesh for the density of states): 3.1 to 3.3 min each on 16 vCPUs (AMD EPYC).", "Of these, the runs added for the analysis of the shells (methods run: r²SCAN+rVV10) used 49 vCPU-minutes.", "Of these, the runs added for the analysis of the band edges (methods run: r²SCAN+rVV10) used 53 vCPU-minutes.", "A calculation may also rest on runs that weren't added for it."]}}